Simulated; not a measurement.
{"formula": "Zr3PdAu2Al3", "space_group": "P-62m", "property": "plasma frequency and Fermi velocity", "method": {"name": "r²SCAN", "program": "The DFT code and BoltzTraP2 26.3.1", "known_error": "In our tests on 28 metals, its plasma frequencies missed the measured ones by 13% in the median and were mostly too high, most of all in the magnets Fe and FeSn, at 1.7 and 2.6 times the measured."}, "notes": ["BoltzTraP2 interpolated the bands from 126 irreducible k-points. The sums over the Fermi surface are at 300 K, without spin–orbit coupling. The plasma frequency is Drude's, unscreened. All electrons are taken to have one mean free path λ, which isn't calculated. Correlations that make electrons heavier are left out."], "values": {"plasma_frequency_eV": 2.6, "rms_fermi_velocity_1e5_m_per_s": 3.93, "resistivity_times_mean_free_path_1e-16_ohm_m2": 29.5, "lowest_plasma_frequency_eV": 2.14, "highest_plasma_frequency_eV": 3.34, "resistivity_times_mean_free_path_along_best_axis_1e-16_ohm_m2": 19.1, "resistivity_times_mean_free_path_along_worst_axis_1e-16_ohm_m2": 40.6}, "structure": {"cell": {"a": 6.773, "c": 4.128}, "sites": [["Zr", "3f", 0.4145, 0, 0], ["Pd", "1a", 0, 0, 0], ["Au", "2d", "1/3", "2/3", 0.5], ["Al", "3g", 0.7572, 0, 0.5]], "relaxed_in": "r²SCAN", "starting_structure": "a calculated one from the Alexandria database"}, "ground_state": {"method": "r²SCAN", "program": "dft", "energy_above_hull_meV_per_atom": 0, "magnetic_order": "none"}, "notes_on_the_results": {"notes": ["The plasma frequency is 2.14 eV in the ab plane and 3.34 along c, with a root mean square of 2.60. On their own k-mesh, these sums have 0.31 states per eV and atom at the Fermi level.", "The resistivity times λ is 40.6 × 10⁻¹⁶ Ω m² in the ab plane and 19.1 along c, with a harmonic mean of 29.5."]}, "run_times": {"this_property": ["r²SCAN single point with band energies, 2 runs (9 atoms, 360 k-points): 19 s (bands at 48 k-points) and 30 s (bands at 126 k-points) on 4 vCPUs (AMD EPYC).", "r²SCAN single point with band energies (9 atoms, 360 k-points, bands at 320 k-points): 20 s on 16 vCPUs (AMD EPYC).", "BoltzTraP2, band interpolation and Boltzmann transport, 2 runs (9 atoms, 7 bands): 3 s (48 irreducible k-points) and 4 s (126 irreducible k-points) on 4 vCPUs (Intel Xeon).", "Together these used 9.1 vCPU-minutes."]}}